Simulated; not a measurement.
{"formula": "CoNi12Al3", "space_group": "P4/mmm", "property": "relaxed structure and formation energy", "method": {"name": "r²SCAN", "program": "dft", "known_error": "On magnetic metals in our tests, it missed measured formation enthalpies by 0.08 eV per atom and volumes by 2% on average. Its competing phases and elements may have used any of our builds. Put on one zero, their energies agreed within 0.13 meV per atom in nine of ten, but about one magnetic run in fifty ended in another state."}, "notes": ["A learned potential took the relaxation's first steps, and DFT finished it. No distortion of lower symmetry was looked for, except any that an order of spins or orbitals brings, so the crystal may be unstable against one.", "The hull is built from a list of measured and predicted phases of these elements, in the same method. Most of those were relaxed by a learned potential and then loosely by DFT, which in a few left the potential's cell as it was.", "In our tests the cohesive energies of 22 transition metals missed by 0.4 eV per atom on average, and a compound carries its elements' errors in proportion.", "The states at the Fermi level are averaged over about 0.1 eV.", "A label such as Ni1 counts that element's sites, in the structure's order.", "The formation energy is relative to ferromagnetic fcc Co (lower in r²SCAN than its usual form), ferromagnetic fcc Ni and fcc Al.", "Our list of phases has no other structure of this formula, so none was compared.", "r²SCAN puts the magnetic metals Cr, Fe and Co too low in energy beside many of their compounds, so one that has been made can seem unstable, most of all where that element is among its competing phases. In our tests, the formation energies of CoSb, Co₂P, Zr₂Co, HfCo₂, FeGe, FeSi and Cr₃Si lay about 0.1 to 0.2 eV per atom above measured ones, but those of Pt's alloys with Cr or Fe (CrPt₃, FePt, FePt₃ and Fe₃Pt) lay about as far below.", "r²SCAN can give a metal moments that are too large, or that the real one lacks, and can choose the wrong order."], "values": {"formation_energy_eV_per_atom": -0.316, "energy_above_hull_meV_per_atom": 6, "cohesive_energy_eV_per_atom": 4.77, "band_gap_eV": 0.0, "states_at_fermi_level_per_eV_per_atom": 0.58, "unenhanced_sommerfeld_coefficient_mJ_per_K2_per_mol_of_atoms": 1.37, "density_g_per_cm3": 8.05, "volume_Å3_per_atom": 10.88, "magnetic_order": "ferromagnetic", "kind_of_order_is_decided_in_this_method": true, "net_moment_μB_per_formula_unit": 7.07, "dimensions_of_bonding": 3, "is_polar": false, "nearest_neighbours_Å": {"Co–Ni": 2.46, "Ni–Ni": 2.46, "Ni–Al": 2.48}, "neighbours": {"Co": "12 Ni (8 at 2.46 and 4 at 2.48 Å) [cuboctahedron]", "Ni1": "8 Ni at 2.46 Å and 4 Co at 2.48 Å [cuboctahedron]", "Ni2, Ni3 and Ni5": "4 Al at 2.48 to 2.50 Å and 8 Ni at 2.48 to 2.50 Å [cuboctahedron]", "Ni4": "2 Co at 2.46 Å, 8 Ni (2 at 2.46, 4 at 2.48 and 2 at 2.50 Å) and 2 Al at 2.52 Å [cuboctahedron]", "Al1 and Al2": "12 Ni at 2.48 to 2.52 Å [cuboctahedron]"}, "shortest_distances_of_other_pairs_Å": {"Co–Co": 3.51, "Al–Al": 3.51, "Co–Al": 3.53}, "lowest_mixture_of_other_formulas": [{"formula": "Ni3Al", "space_group": "Pm-3m", "share_of_atoms": 0.75, "formation_energy_eV_per_atom": -0.424, "structure_is_from": "the Materials Project"}, {"formula": "CoNi8", "space_group": "I4/mmm", "share_of_atoms": 0.161, "formation_energy_eV_per_atom": -0.007, "structure_is_from": "Alexandria"}, {"formula": "CoNi", "space_group": "Pmma", "share_of_atoms": 0.089, "formation_energy_eV_per_atom": -0.024, "structure_is_from": "our own calculations"}], "energy_above_that_mixture_meV_per_atom": 6}, "structure": {"cell": {"a": 3.51, "c": 14.123}, "sites": [["Co", "1a", 0, 0, 0], ["Ni", "1c", 0.5, 0.5, 0], ["Ni", "1d", 0.5, 0.5, 0.5], ["Ni", "2h", 0.5, 0.5, 0.2486], ["Ni", "4i", 0, 0.5, 0.1223], ["Ni", "4i", 0, 0.5, 0.3744], ["Al", "1b", 0, 0, 0.5], ["Al", "2g", 0, 0, 0.25]], "relaxed_in": "r²SCAN", "before_relaxation": {"source": "a calculated one from the Alexandria database", "space_group": "P4/mmm", "cell": {"a": 3.556, "c": 14.205}, "sites": [["Co", "1a", 0, 0, 0], ["Ni", "1c", 0.5, 0.5, 0], ["Ni", "1d", 0.5, 0.5, 0.5], ["Ni", "2h", 0.5, 0.5, 0.2482], ["Ni", "4i", 0, 0.5, 0.1213], ["Ni", "4i", 0, 0.5, 0.3743], ["Al", "1b", 0, 0, 0.5], ["Al", "2g", 0, 0, 0.25]]}}, "notes_on_the_results": {"notes": ["The relaxed crystal is itself among the listed phases, one from Alexandria."]}, "run_times": {"relaxation_and_ground_state": ["The learned potential PET-OMat, first guess at the structure, which DFT may not use (16 atoms): 11 s on 4 vCPUs (AMD EPYC).", "r²SCAN single point, 6 runs (16 atoms): from 10 s (256 k-points, light settings) to 37 s (288 k-points, spin-polarised, light settings) on 4 vCPUs, summing to 2.4 min.", "r²SCAN single point, 9 runs (spin-polarised): from 16 s (16 atoms, 324 k-points, light settings) to 2.6 min (32 atoms, 676 k-points) on 16 vCPUs, summing to 9.2 min.", "r²SCAN relaxation, 3 runs (spin-polarised, 4 steps): from 23 s (16 atoms, 256 k-points) to 62 s (32 atoms, 128 k-points) on 16 vCPUs (AMD EPYC), summing to 2.0 min.", "r²SCAN single point, 4 runs (32 atoms, 128 k-points, spin-polarised, light settings): 60 s to 1.9 min each on 16 vCPUs, summing to 5.4 min.", "r²SCAN single point (64 atoms, 81 k-points, spin-polarised, light settings): 33 min on 32 vCPUs (AMD EPYC).", "r²SCAN single point, with its SCF unconverged (64 atoms, 81 k-points, spin-polarised, light settings): 16 min on 16 vCPUs (AMD EPYC).", "r²SCAN single point with band energies (16 atoms, 1,176 k-points, bands at 141 k-points, spin-polarised): 43 s on 16 vCPUs (AMD EPYC).", "Together these used 26 vCPU-hours."]}}